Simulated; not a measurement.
{"formula": "Hf6MoAl", "space_group": "I4/mmm", "property": "orbital make-up of the electronic states", "method": {"name": "r²SCAN, with Löwdin's projections of the states", "program": "our DFT code", "known_error": "In our tests on 61 crystals, our DFT code and VASP agreed within 0.05 eV on a centre and 1 point on a share nine times in ten, but another choice of orbitals often changes a share by 10 to 60% of itself, and typically moves a centre by 0.1 eV, or by 0.3 for an early metal's d and 0.7 for a metal's p."}, "notes": ["Our DFT code projects the states on free atoms' orbitals, made orthogonal by Löwdin's method, and our own script averages over energy, so counts and shares are approximate.", "A shell's centre is the mean energy of the middle 80% of its filled states, over all its element's atoms, and its marks are the means around their 10% and 90% points. Its count includes its share of the bonds, so a formally empty shell has one too.", "Energies are from the Fermi level, and states are counted down to −17 eV. A shell may have gaps between its marks, so its centre is a mean and needn't be a level. Weight in a distant band can pull a mark far out, and the centre too.", "Densities of states are of both spins, and are converged to about 5%, except beside narrow peaks and in dips. Those at the Fermi level are averaged over about 0.1 eV, so beside a steep edge they take in its tail.", "The rest of the states lies in shells that aren't named, such as most elements' outer s, or in no orbital, as between the atoms. Most metals' empty p shells aren't projected on, so their neighbours' counts and shares take in part of that weight.", "These states are calculated without spin–orbit coupling, which would split Hf 5d."], "structure": {"cell": {"a": 4.57, "c": 15.609}, "sites": [["Hf", "4e", 0, 0, 0.2495], ["Hf", "8g", 0, 0.5, 0.1128], ["Mo", "2a", 0, 0, 0], ["Al", "2b", 0, 0, 0.5]], "relaxed_in": "r²SCAN", "starting_structure": "a calculated one from the Alexandria database"}, "values": {"filled_shells": {"Hf 5d": {"electrons_per_atom": 3.0, "centre_eV": -1.58, "lower_mark_eV": -3.6, "upper_mark_eV": -0.3}, "Mo 4d": {"electrons_per_atom": 5.5, "centre_eV": -1.55, "lower_mark_eV": -3.4, "upper_mark_eV": -0.5}, "Al 3p": {"electrons_per_atom": 2.4, "centre_eV": -2.62, "lower_mark_eV": -4.8, "upper_mark_eV": -0.5}}, "states_at_the_fermi_level_per_eV_per_atom": 0.75, "mean_states_per_eV_per_atom_in_ranges_from_the_fermi_level": {"−1.5 to 0 eV": 1.23, "−0.3 to 0 eV": 0.88, "0 to 0.3 eV": 0.65, "0 to 1.5 eV": 0.74}, "shares_at_the_fermi_level_percent": {"Hf 5d": 72, "Mo 4d": 7, "Al 3p": 6, "the rest": 15}, "states_at_the_fermi_level_per_eV_per_atom_of_its_element": {"Hf 5d": 0.72, "Mo 4d": 0.44, "Al 3p": 0.37}}, "ground_state": {"method": "r²SCAN", "program": "our DFT code", "energy_above_hull_meV_per_atom": 47, "magnetic_order": "none"}, "notes_on_the_results": {"notes": ["Within 1.5 eV of the Fermi level the density of states, per eV and atom and averaged over about 0.1 eV, is highest (1.51) at −0.80 eV. It stays above half of that from −1.98 to −0.03 eV, which reaches beyond those 1.5 eV. Within 1.5 eV of the Fermi level it is lowest (0.59) at +1.25 eV."]}, "run_times": {"this_property": ["Our DFT code, r²SCAN single point with density of states (8 atoms, 8×8×8 k-mesh, 15×15×15 k-mesh for the density of states): 28 s on 16 vCPUs (AMD EPYC)."]}}